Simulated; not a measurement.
{"formula": "C17H16Cl2N2", "space_group": "P-1", "property": "refractive index and optical absorption", "method": {"name": "r²SCAN+rVV10 by independent particles, moved to HSE06's gap, without excitons, local fields, phonons or spin–orbit coupling", "program": "dft", "known_error": "In our tests on three crystals of molecules or rare-gas atoms the refractive index was 6 to 9% too high, partly because their relaxed cells are denser than the measured ones."}, "notes": ["Local fields, which are strong in a molecule or a molecular ion, would lower the index most along its bonds, and can halve the birefringence.", "The onsets rest on HSE06's gap, which is too narrow in such crystals, and leave out excitons, which lower a real edge and so take back much of that error, or reverse it. In our two tests, that gap lay 0.3 and 0.4 eV above the measured edge of absorption.", "Coordinates of k are in the reciprocal axes of the conventional cell.", "The remaining notes are on the crystal's structure and ground state.", "In a crystal of molecules, the gap in r²SCAN+rVV10 was typically 35 to 45% narrower than by G₀W₀ in our tests."], "values": {"refractive_index_at_long_wavelengths": 1.81, "electronic_permittivity": 3.29, "refractive_index_at_589_nm": 1.88, "refractive_index_at_589_nm_by_polarisation": {"at 37° from a": 1.81, "at 39° from c": 1.84, "at 28° from b": 1.97}, "birefringence_at_long_wavelengths": 0.13, "birefringence_at_589_nm": 0.156, "abbe_number": 17, "onset_of_direct_absorption_at_1_per_μm_eV": 4.06, "onset_above_band_gap_eV": 0.07, "onset_of_direct_absorption_at_10_per_μm_eV": 4.06, "direct_absorption_at_589_nm_per_μm": 0, "efficiency_of_an_ideal_solar_cell_0.5_μm_thick_by_direct_absorption_percent": 0.0}, "structure": {"cell": {"a": 7.412, "b": 9.137, "c": 11.779, "alpha": 81.77, "beta": 71.97, "gamma": 82.69}, "sites": [["C", "2i", -0.0134, 0.172, 0.3658], ["C", "2i", 0.0626, 0.7246, 0.5511], ["C", "2i", 0.063, 0.2913, 0.5113], ["C", "2i", 0.0763, 0.7194, 0.1331], ["C", "2i", 0.1194, 0.8643, 0.0906], ["C", "2i", 0.1619, 0.0893, 0.34], ["C", "2i", 0.1837, 0.6061, 0.0684], ["C", "2i", 0.2397, 0.2074, 0.4886], ["C", "2i", 0.2669, 0.8969, 0.9857], ["C", "2i", 0.2884, 0.1095, 0.4007], ["C", "2i", 0.3006, 0.0524, 0.945], ["C", "2i", 0.3333, 0.6347, 0.9643], ["C", "2i", 0.3748, 0.78, 0.9236], ["C", "2i", 0.3778, 0.2214, 0.5512], ["C", "2i", 0.4391, 0.2544, 0.8224], ["C", "2i", 0.4542, 0.5323, 0.3326], ["C", "2i", 0.497, 0.307, 0.6885], ["H", "2i", 0.0405, 0.3047, 0.7863], ["H", "2i", 0.0269, 0.3708, 0.5767], ["H", "2i", 0.0348, 0.9543, 0.1391], ["H", "2i", 0.1967, 0.6567, 0.5376], ["H", "2i", 0.2018, 0.0122, 0.2726], ["H", "2i", 0.212, 0.1317, 1.0062], ["H", "2i", 0.3086, 0.3196, 0.8691], ["H", "2i", 0.3408, 0.5201, 0.2942], ["H", "2i", 0.4158, 0.5439, 0.9166], ["H", "2i", 0.3763, 0.7649, 0.3546], ["H", "2i", 0.428, 0.0485, 0.378], ["H", "2i", 0.4066, 0.4947, 0.4284], ["H", "2i", 0.4204, 0.5406, 0.7082], ["H", "2i", 0.4914, 0.8041, 0.8431], ["H", "2i", 0.4466, 0.7229, 0.1435], ["H", "2i", 0.5185, 0.1619, 0.5158], ["N", "2i", 0.3426, 0.2982, 0.6388], ["N", "2i", 0.4205, 0.0961, 0.8463], ["Cl", "2i", 0.1293, 0.4246, 0.1202], ["Cl", "2i", 0.1735, 0.8494, 0.7101]], "relaxed_in": "r²SCAN+rVV10", "starting_structure": "a measured one from the Crystallography Open Database"}, "ground_state": {"method": "r²SCAN+rVV10", "program": "dft", "energy_above_hull_meV_per_atom": 267, "magnetic_order": "none"}, "notes_on_the_results": {"notes": ["Every transition is moved up by 0.79 eV, which makes the least direct gap 4.06 eV, as in HSE06. The band gap in HSE06 is 3.99 eV, and without phonons nothing is absorbed between the two.", "The transition across r²SCAN+rVV10's least direct gap, at a point near k = (−0.19, 0.27, 0.27), is allowed: its Kane energy 2|p|²/m is 1.30 eV, as a mean over polarisations.", "Some polarisation reaches 1 per μm at 4.06 eV, and at 4.31 eV all of them do, a spread of 0.25 eV. The first polarisation lies at 25° from b and the last at 51° from a, 86° apart.", "Up to 11 eV, the mean ε₂, smoothed by 0.1 eV, has 6 peaks, of which the lowest in energy and the most prominent are 5.2 at 4.6 eV, 2.7 at 5.4 eV, 2.5 at 6.2 eV and 1.4 at 7.6 eV.", "The remaining notes are on the crystal's structure and ground state.", "Its volume ends 7% smaller than in the measured structure from which it began. The calculation leaves out thermal and zero-point expansion."]}, "run_times": {"this_property": ["HSE06 single point with band energies (74 atoms, 8 k-points, bands at 6 k-points): 49 s on 32 vCPUs (Intel Xeon).", "r²SCAN+rVV10 single point with independent-particle optics (74 atoms, 32 k-points, 288 bands, k·p interpolation between the k-points): 64 s on 16 vCPUs (Intel Xeon).", "r²SCAN+rVV10 single point with independent-particle optics (74 atoms, 32 k-points, 1 k-point for the optics, 104 empty bands): 70 s on 16 vCPUs (Intel Xeon).", "Together these used 62 vCPU-minutes."]}}